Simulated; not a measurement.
{"formula": "YOF", "space_group": "P4/nmm", "property": "point defect", "of": {"defect": "O on F's site"}, "method": {"name": "HSE06 supercell at one k-point, with the atoms held where r²SCAN left them after a search in PBEsol, and corrected for its size", "program": "VASP 6.6.1, with our DFT code for the band gap and the permittivities, and pydefect 0.10.1 for the correction", "known_error": "This sort of defect wasn't checked systematically, but donors' levels deeper than 0.1 eV were 0.3 eV from measured ones on average, and anion vacancies' 0.5 eV; it binds localised holes less deeply than our study in r²SCAN, by up to 2 eV in the widest gaps."}, "notes": ["Charges from +1 to −1 were calculated, in a supercell of 60 atoms whose images lie 10.2 Å apart. There, at one mean-value k-point, away from Γ, VASP relaxed eight defect structures with PBEsol, and then, with r²SCAN, the best at each charge that the defect held. A relaxation stops, often at its first step in the second functional, once it is predicted to gain under 4 meV more in the first or 8 meV in the second, and that gain is counted. One that runs out of steps may have up to 50 meV left. The size correction (after Kumagai and Oba) uses a static permittivity of 9.2 to 15.8 by axis.", "Only the nearest neighbours are listed, so longer bonds may be left out.", "The remaining notes are on the crystal's structure and ground state.", "A real form can lie above another if it is made at high pressure or temperature. DFT can also misrank two forms, as r²SCAN puts rutile above anatase, and hcp Co above bcc.", "The gap in r²SCAN is typically 20 to 30% too narrow, by our tests."], "caution": "Some of these results are doubtful; see the notes after them.", "values": {"host_band_gap_eV": 6.64, "stable_charges": [0, -1], "further_charges_may_be_stable": true, "transition_levels": [{"charges": "0/-1", "above_valence_band_eV": 0.9, "below_conduction_band_eV": 5.73}]}, "structure": {"origin_choice": 2, "cell": {"a": 3.833, "c": 5.45}, "sites": [["Y", "2c", 0.25, 0.25, 0.2113], ["O", "2a", 0.75, 0.25, 0], ["F", "2b", 0.75, 0.25, 0.5]], "relaxed_in": "r²SCAN", "starting_structure": "a calculated one from the Materials Project"}, "ground_state": {"method": "r²SCAN", "program": "our DFT code", "energy_above_hull_meV_per_atom": 17, "magnetic_order": "none"}, "notes_on_the_results": {"notes": ["VASP then ran HSE06 on two of the defect's structures and on the perfect cell, with the atoms held. Those are the states that were stable in r²SCAN or might become so, and the hybrid hasn't tested any other charge. The valence-band top is the perfect cell's highest level, moved by r²SCAN's step from its k-point to the true top, and the gap of 6.6 eV is HSE06's by our DFT code.", "As the Fermi level rises through the gap, the defect's charge goes from 0 to −1. (0/−1) lies 0.90 eV above the valence-band top and 5.73 eV below the conduction-band bottom. No positive state was found to be stable in the gap (but no starting structure put a second hole into the first one's distortion).", "Counting from the valence-band top, the study from r²SCAN's energies, in the same gap, has (0/−1) at 1.40 eV. That study's energy at a charge of 0 isn't plain r²SCAN's, whose self-interaction tends to spread a carrier. The trapped hole's energy is taken from its orbital, as calculated in the same structure without that carrier.", "At a charge of −1, it has 4 Y at 2.34 Å, 2 O at 2.79 Å and 4 F at 2.83 Å, where F had 4 Y at 2.48 Å, 4 F at 2.71 Å and 2 O at 2.73 Å. At a charge of 0, with one unpaired electron and 73% of the atoms' spin on one O, it has 4 Y at 2.47 Å, 2 O at 2.61 to 2.64 Å and 4 F at 2.81 Å, where F had 4 Y at 2.48 Å, 4 F at 2.71 Å and 2 O at 2.73 Å.", "With self-interaction taken out, the study in r²SCAN traps a hole 1.40 eV from the valence-band top, at a charge of 0. Methods can differ by half an eV or more on such a carrier, even on one structure.", "HSE06 often makes so wide a gap too narrow, by a few tenths of an eV or, in the widest, by over 2 eV, so levels may lie further from one edge or both than is given, and one just inside the true gap may be missed.", "The remaining notes are on the crystal's structure and ground state.", "The crystal lies 17 meV per atom above another structure of this formula, a measured one (COD 2106385) in space group R-3m."]}, "run_times": {"this_property": ["Our DFT code, r²SCAN single point (6 atoms, 108 k-points): 4 s on 4 vCPUs (AMD EPYC).", "Our DFT code, HSE06 single point with band energies (6 atoms, 64 k-points, bands at 4 k-points): 15 s on 16 vCPUs (AMD EPYC).", "Our DFT code, r²SCAN single point with band energies (6 atoms, 216 k-points, bands at 4 k-points): 5 s on 4 vCPUs (AMD EPYC).", "Our DFT code, r²SCAN DFPT Γ-point phonons, permittivity and Born charges with their ground state (6 atoms, 108 k-points, 108-point k-mesh for the density and further k-points of its own for the field's response): 17 s on 4 vCPUs (AMD EPYC).", "pydefect, finite-size charge corrections, 14 runs: 2 to 3 s each on 4 vCPUs, summing to 29 s.", "Its runs, timed or not, include those on the perfect crystal, and the semilocal search for the defect's structures."]}}